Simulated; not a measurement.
{"material": "amorphous Al₇₇Y₂₃ oxide", "nominal_atomic_percent": {"Al": 30.8, "O": 60.0, "Y": 9.2}, "how_its_cells_were_made": "The learned potential PET-MAD-S 1.6 cooled 6 melts of about 100 atoms (starting temperature 3400 to 4100 K) at 76 to 90 K/ps, with its pressure corrected to DFT's, to 45% of their starting temperature, and then to 300 K in a few ps. VASP, in r²SCAN+rVV10 without spin, then relaxed each glass's atoms and volume at 0 K. Springs kept the hot anions from pairing. So fast a quench leaves more disorder than a real glass has, and the composition may really crystallise or unmix.", "cell": "Number 3 of 6. One cell's values scatter about the glass's.", "atoms_in_the_cell": {"Al": 31, "O": 60, "Y": 9}, "structure": {"method": "A learned potential's quench, last relaxed in r²SCAN+rVV10 by our DFT code.", "cubic_cell_side_angstrom": 10.751, "positions_angstrom": {"Al": [[8.17, 9.91, 4.21], [5.49, 10.41, 7.39], [2.35, 9.92, 0.63], [2.45, 2.6, 0.38], [10.58, 8.66, 2.05], [10.08, 1.56, 4.93], [2.52, 9.64, 8.44], [3.09, 8.54, 2.69], [5.14, 3.4, 0.69], [7.3, 2.26, 4.64], [4.03, 10.74, 4.84], [2.24, 8.39, 5.55], [7.28, 5.33, 10.6], [8.35, 8.89, 7.41], [8.86, 10.36, 0.91], [4.34, 0.84, 9.81], [6.39, 7.35, 8.53], [10.71, 6.39, 4.33], [6.77, 9.63, 10.02], [3.99, 4.12, 9.09], [4.45, 2.7, 3.3], [7.68, 2.91, 1.86], [1.54, 5.08, 9.23], [4.9, 2.35, 6.55], [3.57, 6.75, 7.16], [10.41, 2.01, 1.68], [1.78, 0.98, 6.53], [7.97, 5.07, 4.61], [6.52, 4.66, 7.52], [10.62, 9.42, 5.91], [2.98, 5.62, 3.89]], "O": [[2.83, 0.82, 0.08], [4.69, 2.55, 9.84], [2.33, 3.51, 9.54], [1.67, 0.41, 8.16], [6.67, 9.02, 3.43], [4.86, 3.88, 7.5], [1.5, 10.12, 5.81], [9.22, 9.58, 2.71], [5.19, 9.87, 5.8], [8.7, 2.41, 5.67], [5.91, 1.33, 7.61], [10.58, 1.75, 3.35], [7.36, 0.7, 3.91], [3.85, 4.17, 4.0], [3.9, 9.23, 1.29], [6.42, 6.26, 1.07], [8.4, 10.49, 9.77], [7.98, 1.2, 1.28], [0.1, 5.29, 8.27], [7.75, 3.6, 8.07], [7.7, 3.63, 3.57], [3.27, 9.16, 4.29], [6.91, 5.34, 5.99], [9.68, 2.02, 8.84], [6.95, 3.63, 0.24], [0.52, 7.89, 5.19], [2.63, 8.28, 7.32], [5.69, 8.17, 9.9], [8.05, 8.72, 5.69], [3.63, 3.01, 1.59], [5.26, 7.19, 7.18], [9.88, 8.66, 0.43], [10.49, 0.49, 0.74], [1.51, 9.13, 2.06], [10.15, 7.05, 2.72], [3.07, 5.66, 8.43], [5.62, 2.52, 5.0], [7.42, 6.46, 3.74], [4.22, 0.88, 3.37], [8.9, 5.95, 0.18], [4.13, 10.33, 8.56], [4.45, 4.88, 10.64], [1.76, 9.17, 9.93], [8.18, 7.46, 8.39], [6.45, 5.64, 9.02], [9.64, 5.3, 5.13], [6.8, 9.49, 8.08], [5.9, 2.53, 2.15], [9.63, 10.6, 5.15], [3.09, 6.68, 5.43], [0.96, 3.03, 1.07], [7.29, 9.35, 0.93], [5.84, 0.33, 10.47], [1.26, 5.51, 3.55], [3.47, 1.28, 6.08], [1.09, 6.01, 10.65], [9.32, 3.43, 1.49], [0.52, 2.09, 6.16], [10.07, 9.27, 7.61], [3.55, 6.86, 2.67]], "Y": [[7.93, 7.53, 1.99], [7.55, 1.91, 9.44], [9.79, 3.56, 7.27], [10.1, 7.11, 9.55], [4.51, 6.92, 0.55], [6.05, 0.1, 2.14], [6.19, 7.61, 5.06], [10.54, 0.17, 9.31], [0.05, 5.02, 1.54]]}}, "density": {"method": "The volume that VASP's r²SCAN+rVV10 gave after the learned potential's quench.", "known_error": "It was 4% from the measured density (root mean square) in 45 oxide glasses and dense films.", "g_per_cm3": 3.47}, "thermal_conductivity": {"method": "Calculated by the harmonic theory of Allen and Feldman, in r²SCAN+rVV10 without spin, by our plane-wave PAW DFT code. That relaxed the cell's atoms again at its volume, to 0.003 eV/Å, and found its force constants by perturbation theory, at 500 eV and Γ. They were interpolated to 4×4×4 wavevectors, with the long-ranged forces of the Born charges. A mode's diffusivity sums its couplings to the others by the heat flux, and we gave that sum's delta function a Gaussian's standard deviation of 1.4 meV, which is four spacings of the lower half of the modes. The modes have Bose–Einstein statistics, and the structure is frozen at every temperature. Anharmonicity, the long free paths of sound waves, any electrons' heat and a film's interfaces are left out.", "known_error": "It usually reads low, and it failed its check on films. For about 55 bulk oxide glasses at room temperature, it gave a median 0.8 of the measured value, and 0.65 to 1.1 for eight in ten. About a quarter of those were measured as diffusivities, which we multiplied by our own heat capacities. For 19 oxide and nitride films the median was 0.8 too, but that range was 0.5 to 1.6, and it predicted the changes between one laboratory's films no better than assuming none. In–Zn and In–Ga–Zn oxides read 0.45 to 0.75, and no oxide of Hf or Zr could be checked. Other temperatures are nearly unchecked, and the cold values can be much lower still, as Si₃N₄'s was at 100 K.", "at_300_k_w_per_m_k": 1.08, "along_x_y_and_z_at_300_k_w_per_m_k": [1.08, 1.07, 1.1], "by_temperature_w_per_m_k": {"100 K": 0.457, "150 K": 0.69, "200 K": 0.863, "250 K": 0.99, "300 K": 1.08, "400 K": 1.2, "500 K": 1.27, "600 K": 1.31}}, "dielectric_response": {"method": "Perturbation theory in r²SCAN+rVV10 by our DFT code, on a shifted 2×2×2 mesh, with the ions' part from the harmonic modes at Γ. One soft mode can dominate that part in a cell.", "known_error": "These weren't themselves checked against measurements. In 356 oxide cells both constants were a median 2% above those of a method in VASP, whose static constant erred by about 25% against measured oxides. That one was 1.6 to 1.8 times too high for five of nine films with much La or Zr, and only 0.4 to 0.6 of the four highest measured constants, those of Nb₂O₅, SrTa₂O₆, LaLuO₃ and a bismuth borate.", "electronic_dielectric_constant": 2.93, "static_dielectric_constant": 8.66, "mean_born_charges_e": {"Al": 2.68, "O": -1.92, "Y": 3.54}}, "run_times": ["r²SCAN+rVV10 relaxation, perturbation theory with a field and Allen–Feldman sums in our DFT code (100 atoms): 358 s on 16 vCPUs (AMD EPYC)."]}